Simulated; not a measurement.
{"formula": "RbCuSb2Se4·H2O", "space_group": "Pnma", "property": "Bader charges", "method": {"name": "r²SCAN, with Bader's analysis of the density", "program": "our DFT code", "known_error": "In our tests on over 100 crystals, our DFT code's and VASP's mean charges of an element differed by 0.01 e in the median, and by about 0.3 e at most, in perchlorates, where our DFT code's match a calculation with all the electrons."}, "notes": ["A Bader charge is not an oxidation state: in a salt it's usually smaller, and in an alloy it also counts how the atoms share the space.", "Our own script averages the atoms' charges, and gives any maximum of the density on a bond between two like atoms of a non-metal or metalloid to those atoms.", "The values leave out spin–orbit coupling.", "The remaining notes are on the crystal's structure and ground state.", "r²SCAN puts Cu's and Ag's filled d levels too high, so such a compound's gap is typically 0.6 to 1.1 eV too narrow, and can close."], "values": {"mean_charges_e": {"Rb": 0.84, "Cu": 0.4, "Sb": 1.0, "O": -1.22, "H": 0.57, "Se": -0.79}, "mean_basin_volumes_Å3": {"Rb": 27.9, "Cu": 14.8, "Sb": 23.8, "O": 20.6, "H": 2.7, "Se": 31.8}}, "structure": {"cell": {"a": 11.113, "b": 4.08, "c": 21.543}, "sites": [["Rb", "4c", 0.1405, 0.25, 0.0805], ["Cu", "4c", 0.0964, 0.25, 0.2761], ["Sb", "4c", 0.1245, 0.25, 0.7625], ["Sb", "4c", 0.4628, 0.25, 0.9196], ["O", "4c", 0.0785, 0.25, 0.947], ["H", "8d", 0.1164, 0.0669, 0.9255], ["Se", "4c", 0.1426, 0.25, 0.5039], ["Se", "4c", 0.2922, 0.25, 0.3364], ["Se", "4c", 0.4011, 0.25, 0.7097], ["Se", "4c", 0.4281, 0.25, 0.1506]], "relaxed_in": "r²SCAN", "starting_structure": "a calculated one from the Materials Project"}, "ground_state": {"method": "r²SCAN", "program": "our DFT code", "energy_above_hull_meV_per_atom": 12, "magnetic_order": "none"}, "run_times": {"this_property": ["Our DFT code, r²SCAN single point with Bader charges (44 atoms, 40 k-points): 44 s on 16 vCPUs (AMD EPYC)."]}}